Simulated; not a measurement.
{"formula": "CsSBr2", "space_group": "C2", "property": "band gap", "method": {"name": "HSE06, without phonons or spin–orbit coupling, but for the values that name the coupling", "program": "dft", "known_error": "In our tests on 150 semiconductors to which it gave 1 to 4 eV, HSE06 missed the measured gap by 0.3 eV on average, and was up to about 1 eV too narrow in ionic ones."}, "notes": ["In our tests on 16 gaps under 4 eV, HSE06 with the coupling was 0.2 eV narrower than measured on average, and it can be 1 eV narrower in an ionic crystal.", "Coordinates of k are in the reciprocal axes of the conventional cell."], "structure": {"cell": {"a": 7.05, "b": 7.218, "c": 13.173, "beta": 91.2}, "sites": [["Cs", "4c", 0.2409, 0, 0.3517], ["S", "4c", 0.1302, 0.6514, 0.978], ["Br", "4c", 0.1681, 0.8492, 0.8416], ["Br", "4c", 0.2422, 0.5095, 0.3775]], "relaxed_in": "r²SCAN+rVV10", "starting_structure": "a calculated one from the Alexandria database"}, "values": {"band_gap_eV": 2.91, "gap_type": "direct", "valence_top_at": "zone-boundary point k = (0, 0, 0.5)", "conduction_bottom_at": "zone-boundary point k = (0, 0, 0.5)", "least_direct_gap_eV": 2.91, "band_gap_with_spin_orbit_eV": 2.86}, "ground_state": {"method": "r²SCAN+rVV10", "program": "dft", "energy_above_hull_meV_per_atom": 67, "band_gap_eV": 2.22, "magnetic_order": "none"}, "notes_on_the_results": {"notes": ["The gap with spin–orbit coupling is HSE06's, less the 0.05 eV that the coupling takes from the gap in r²SCAN on this structure.", "The remaining notes are on the crystal's structure and ground state.", "The crystal's relaxation began in space group P1 with 8 atoms in the primitive cell, and ended within 0.03 Å of the higher symmetry of space group C2."]}, "run_times": {"this_property": ["HSE06 single point with band energies (8 atoms, 36 k-points, bands at 5 k-points): 20 s on 16 vCPUs (AMD EPYC).", "r²SCAN single point (8 atoms, 32 k-points): 14 s on 4 vCPUs (Intel Xeon).", "r²SCAN single point (8 atoms, 120 k-points): 14 s on 16 vCPUs (Intel Xeon).", "r²SCAN single point with band energies (8 atoms, 32 k-points, bands at 102 k-points): 6 s on 16 vCPUs (AMD EPYC).", "r²SCAN single point with band energies (8 atoms, 32 k-points, bands at 7 k-points): 15 s on 4 vCPUs (Intel Xeon).", "r²SCAN+SOC single point with band energies (8 atoms, 32 k-points, with a search for the band edges over many further k-points): 21 s on 16 vCPUs (AMD EPYC).", "Together these used 18 vCPU-minutes.", "Of these, the runs added for a study of the band edges with spin–orbit coupling (methods run: r²SCAN, r²SCAN+SOC) used 13 vCPU-minutes.", "A calculation may also rest on runs that weren't added for it."]}}